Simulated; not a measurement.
{"formula": "LaInIrO6", "space_group": "P-31c", "property": "phonon spectrum", "method": {"name": "harmonic phonons by finite displacements in r²SCAN", "program": "Our DFT code for the forces and phonopy 4.13 for the interpolation, with our own scripts for the force constants and sums", "known_error": "In our tests of r²SCAN, 11 of 136 crystals with a measured structure had an imaginary mode, and in 7 crystals whose lowest mode was at 20i to 73i cm⁻¹, VASP's lay within 9 cm⁻¹ of it."}, "notes": ["The force constants are from frozen waves at 6 distinct wavevectors, on a superlattice that is at least 10 Å across.", "Its magnetic state has less symmetry than its space group, as has any distortion that comes with it, which can split modes, and where it makes two kinds of one named point, the softer is listed.", "The LO–TO splitting is from Born charges and ε∞ found by perturbation theory in our DFT code with PBEsol+U, on the crystal as relaxed in PBEsol+U, with a U of 2.5 eV on Ir, so the longitudinal modes and the highest frequency are less sure than the rest.", "The zone's boundary is listed only where a wave doubles the cell.", "The dispersion's lines are in the reciprocal axes of the conventional cell, and run from Γ up to the wave that doubles the primitive cell. A point with * is interpolated, which is least sure for the lowest branches, and can make a real mode imaginary. At ζ = 0 the longitudinal modes have their shift for that direction. The moments make some equivalent directions unlike. Each line is only one of those, and its indices don't say which.", "A negative frequency is an imaginary one.", "The values leave out spin–orbit coupling.", "The remaining notes are on the crystal's structure and ground state.", "The magnetic orders were compared without spin–orbit coupling, which is strong on Ir, and can change which is lowest.", "r²SCAN can choose the wrong magnetic order, or give one to a crystal that really has none."], "caution": "Some of these results are doubtful; see the notes after them.", "structure": {"cell": {"a": 5.408, "c": 10.142}, "sites": [["La", "2b", 0, 0, 0], ["In", "2c", "1/3", "2/3", 0.25], ["Ir", "2d", "2/3", "1/3", 0.25], ["O", "12i", 0.0323, 0.3807, 0.6421]], "relaxed_in": "r²SCAN", "starting_structure": "a calculated one from the Alexandria database"}, "values": {"has_imaginary_modes": true, "most_imaginary_frequency_cm-1": -14, "most_imaginary_at": "M", "highest_frequency_cm-1": 719, "optical_frequencies_at_gamma_cm-1": [72, 72, 82, 91, 91, 91, 100, 112, 115, 115, 161, 164, 165, 188, 189, 225, 228, 237, 239, 240, 277, 285, 289, 293, 295, 299, 327, 383, 385, 395, 396, 430, 453, 464, 468, 475, 480, 520, 526, 540, 541, 545, 548, 551, 552, 553, 568, 572, 701, 701, 719], "frequencies_at_zone_boundary_cm-1": {"M": [-14, 52, 59, 62, 86, 86, 91, 95, 98, 101, 103, 126, 141, 152, 173, 181, 185, 193, 208, 218, 220, 227, 235, 239, 281, 287, 295, 300, 336, 343, 388, 407, 409, 411, 424, 433, 472, 473, 488, 492, 531, 532, 536, 540, 546, 558, 568, 569, 572, 598, 649, 665, 680, 693], "A": [43, 43, 44, 44, 66, 66, 93, 93, 108, 108, 108, 108, 160, 160, 175, 175, 177, 177, 231, 231, 233, 233, 257, 257, 290, 290, 295, 295, 316, 316, 389, 389, 390, 390, 454, 454, 469, 469, 473, 473, 530, 530, 536, 536, 540, 540, 562, 562, 566, 566, 684, 684, 714, 714], "L": [51, 51, 60, 60, 75, 75, 91, 91, 102, 102, 115, 115, 145, 145, 177, 177, 187, 187, 214, 214, 224, 224, 241, 241, 282, 282, 299, 299, 339, 339, 396, 396, 411, 411, 428, 428, 472, 472, 490, 490, 536, 536, 538, 538, 547, 547, 566, 566, 586, 586, 658, 658, 687, 687]}, "dispersion_cm-1": {"(ζ, 0, 0)": {"ζ = 0": [0, 0, 0, 72, 72, 82, 91, 91, 94, 100, 112, 115, 132, 162, 164, 166, 188, 189, 227, 237, 239, 240, 241, 277, 288, 293, 295, 299, 301, 327, 384, 392, 395, 396, 430, 453, 467, 475, 480, 512, 520, 526, 540, 541, 545, 550, 551, 552, 568, 572, 620, 701, 701, 719], "ζ = 1/4*": [38, 47, 58, 71, 79, 84, 86, 91, 101, 104, 110, 117, 118, 149, 168, 173, 181, 192, 221, 226, 234, 235, 238, 258, 284, 293, 301, 302, 324, 325, 392, 398, 400, 401, 431, 440, 471, 477, 481, 503, 525, 528, 542, 544, 545, 552, 561, 565, 568, 582, 637, 675, 697, 713], "ζ = 1/2": [-14, 53, 59, 62, 86, 86, 91, 95, 99, 101, 103, 125, 142, 152, 174, 180, 184, 192, 206, 217, 221, 229, 234, 238, 278, 286, 298, 303, 334, 341, 389, 408, 411, 413, 425, 433, 474, 474, 487, 493, 527, 532, 538, 539, 546, 558, 569, 572, 574, 597, 649, 665, 692, 699]}, "(ζ, ζ, 0)": {"ζ = 0": [0, 0, 0, 72, 72, 82, 91, 91, 94, 100, 112, 115, 132, 161, 164, 168, 188, 189, 226, 237, 239, 240, 242, 277, 286, 293, 295, 299, 303, 327, 383, 393, 395, 396, 430, 453, 465, 475, 480, 512, 521, 526, 540, 541, 545, 548, 551, 553, 568, 572, 623, 701, 701, 719], "ζ = 1/3*": [56, 57, 69, 69, 83, 84, 87, 91, 101, 103, 106, 109, 152, 153, 174, 175, 178, 183, 212, 213, 225, 231, 233, 234, 280, 282, 297, 298, 340, 345, 393, 407, 420, 420, 423, 424, 465, 473, 488, 489, 532, 537, 538, 539, 541, 544, 566, 567, 606, 606, 644, 655, 690, 692], "ζ = 1/2": [-14, 53, 59, 62, 86, 86, 91, 95, 99, 101, 103, 125, 142, 152, 174, 180, 184, 192, 206, 217, 221, 229, 234, 238, 278, 286, 298, 303, 334, 341, 389, 408, 411, 413, 425, 433, 474, 474, 487, 493, 527, 532, 538, 539, 546, 558, 569, 572, 574, 597, 649, 665, 692, 699]}, "(0, 0, ζ)": {"ζ = 0": [0, 0, 0, 72, 72, 86, 91, 91, 91, 100, 115, 115, 148, 161, 164, 165, 188, 189, 225, 228, 237, 240, 251, 277, 285, 289, 293, 295, 299, 327, 383, 385, 395, 396, 453, 453, 464, 468, 475, 480, 520, 526, 540, 541, 545, 549, 551, 552, 568, 572, 653, 701, 701, 719], "ζ = 1/4*": [22, 22, 36, 62, 62, 86, 88, 97, 99, 99, 113, 113, 152, 164, 165, 168, 184, 186, 227, 229, 235, 238, 252, 267, 287, 291, 293, 298, 304, 324, 384, 386, 393, 394, 453, 454, 465, 469, 473, 478, 523, 529, 538, 540, 541, 543, 555, 560, 566, 571, 664, 696, 707, 718], "ζ = 1/2": [43, 43, 44, 44, 66, 66, 93, 93, 108, 108, 108, 108, 160, 160, 175, 175, 177, 177, 231, 231, 233, 233, 257, 257, 290, 290, 295, 295, 316, 316, 389, 389, 390, 390, 454, 454, 469, 469, 473, 473, 530, 530, 536, 536, 540, 540, 562, 562, 566, 566, 684, 684, 714, 714]}}, "density_of_states": {"bin_width_cm-1": 40, "percent_of_modes": [1, 8, 13, 4, 7, 9, 3, 7, 3, 4, 7, 4, 4, 11, 7, 1, 3, 4], "percent_imaginary": "<0.1"}, "mean_frequency_cm-1": null, "zero_point_energy_meV_per_atom": null, "vibrational_entropy_J_per_K_mol_atoms": null, "isochoric_heat_capacity_J_per_K_mol_atoms": null}, "ground_state": {"method": "r²SCAN", "program": "our DFT code", "energy_above_hull_meV_per_atom": 42, "magnetic_order": "antiferromagnetic", "kind_of_order_is_decided_in_this_method": false}, "notes_on_the_results": {"notes": ["There are imaginary modes at 2 of the 6 wavevectors that were calculated. The lowest calculated mode is 14i cm⁻¹ at M. It has 50% of its kinetic energy on La, 25% on In, 13% on O and 12% on Ir. La moves furthest. So the crystal would probably distort at 0 K, unless zero-point motion prevents it. Heat can make such a structure stable, which harmonic phonons can't show.", "The optical frequencies at Γ are without the shift of the longitudinal modes, which takes none above the highest.", "The sums over the modes don't count as values, since they need every mode to be real. With every imaginary mode taken as a real one of the same size, the sums over the zone give a mean frequency of 330 cm⁻¹, a zero-point energy of 61.5 meV per atom, and at 298 K an entropy of 22.5 and a heat capacity of 19.6 J/(K·mol of atoms). The lowest gap in the spectrum runs from 193 to 204 cm⁻¹.", "The forces are those of its calculated antiferromagnetic order at 0 K.", "The remaining notes are on the crystal's structure and ground state.", "The magnetic order is undecided, since the states that were compared may fill their orbitals differently.", "Without a U, the gap in r²SCAN of a compound with moments on an open d shell can be several times too narrow."]}, "run_times": {"this_property": ["Our DFT code, r²SCAN single point, 134 runs (spin-polarised): from 37 s (36 atoms, 120 k-points) to 2.9 min (72 atoms, 60 k-points) on 16 vCPUs, summing to 4.1 h.", "Our DFT code, PBEsol+U single point, 3 runs (36 atoms, spin-polarised): from 8 s (24 k-points) to 22 s (96 k-points) on 16 vCPUs (AMD EPYC), summing to 51 s.", "Our DFT code, PBEsol+U relaxation (36 atoms, 45 k-points, spin-polarised, 6 steps): 27 s on 16 vCPUs (AMD EPYC).", "Our DFT code, PBEsol+U single point with band energies, 3 runs (36 atoms, 84 k-points, spin-polarised): from 37 s (bands at 25 k-points) to 66 s (bands at 95 k-points) on 16 vCPUs (AMD EPYC), summing to 2.4 min.", "Our DFT code, PBEsol+U DFPT permittivity and Born charges with their ground state (36 atoms, 84 k-points, further k-points of its own for the field's response, spin-polarised): 4.3 min on 16 vCPUs (AMD EPYC).", "phonopy, phonon spectrum and thermal properties from given force constants (18 atoms): 7 s on 4 vCPUs (AMD EPYC).", "phonopy, phonon density of states from given force constants (18 atoms): 3 s on 4 vCPUs (AMD EPYC).", "phonopy, phonon dispersion from given force constants (18 atoms): 2 s on 4 vCPUs (AMD EPYC).", "Together these used 67 vCPU-hours."]}}